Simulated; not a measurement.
{"formula": "RbEu2Cl6", "space_group": "P-31m", "property": "electric field gradients and quadrupole couplings", "method": {"name": "r²SCAN+rVV10", "program": "dft", "known_error": "These runs use the DFT code's usual PAW data, as the ground state did."}, "notes": ["The gradients are for atoms at rest. Vzz is the tensor's principal value of largest size. A coupling is the size of eQVzz/h, for the isotope's tabulated quadrupole moment Q (Stone, IAEA, INDC(NDS)-0833, 2021).", "Spin–orbit coupling is left out, which can move the gradients at and beside Eu. In our tests it moved some heavy elements' by next to nothing, and Bi's in Bi₂Se₃ by over half.", "The gradients are those of the magnetic state, whose order, uneven filling of the orbitals or slight distortion can give a site a gradient or an asymmetry that the structure's symmetry forbids. Where it makes a site's atoms differ, the largest is given. An NQR line leaves out the hyperfine field of that order, which would split it.", "The remaining notes are on the crystal's structure and ground state.", "r²SCAN can make the volume of a compound of divalent Eu 5% too small."], "caution": "Some of these results are doubtful; see the notes after them.", "values": {"sites": {"Rb": {"Vzz_1e21_V_per_m2": 0.85, "asymmetry": 0.0, "isotope": "87Rb", "quadrupole_coupling_size_MHz": 2.74, "highest_NQR_line_MHz": 1.37}, "Eu": {"Vzz_1e21_V_per_m2": null}, "Cl": {"Vzz_1e21_V_per_m2": -2.5, "asymmetry": 0.28, "Vzz_axis": "at 86° to its shortest bond (to Eu)", "isotope": "35Cl", "quadrupole_coupling_size_MHz": 4.93, "highest_NQR_line_MHz": 2.5}}}, "structure": {"cell": {"a": 7.316, "c": 6.577}, "sites": [["Rb", "1a", 0, 0, 0], ["Eu", "2d", "1/3", "2/3", 0.5], ["Cl", "6k", 0.3732, 0, 0.267]], "relaxed_in": "r²SCAN+rVV10", "starting_structure": "a guess, made by putting other elements into another crystal's structure, and relaxing or resizing it with learned potentials"}, "ground_state": {"method": "r²SCAN+rVV10", "program": "dft", "energy_above_hull_meV_per_atom": 33, "magnetic_order": "ferromagnetic", "kind_of_order_is_decided_in_this_method": false}, "notes_on_the_results": {"notes": ["In 10²¹ V/m², Vzz comes out as +1.32 (asymmetry 0.00) at Eu. That isn't given as a value, since the f shell isn't half full, and this calculation can't be relied on for which of its orbitals are filled.", "At Rb, a coarser mesh of k-points may change the gradient by up to a quarter, or by 0.04 × 10²¹ V/m² where it is small.", "The remaining notes are on the crystal's structure and ground state.", "The magnetic order is undecided, since the lowest states are too close to rank with confidence.", "r²SCAN puts europium's filled 4f states too high, which often closes a gap, and then makes its magnetic order unreliable. In that functional the crystal's electrons nearly fill whole bands, so the real one may well be a semiconductor.", "r²SCAN+rVV10 can choose the wrong magnetic order in a metal."]}, "run_times": {"this_property": ["r²SCAN+rVV10 single point with electric field gradients (9 atoms, 1,500 k-points, spin-polarised): 46 s on 16 vCPUs (Intel Xeon).", "r²SCAN+rVV10 single point with electric field gradients on a coarser k-mesh as a check (9 atoms, 768 k-points, spin-polarised): 1.9 min on 4 vCPUs (Intel Xeon).", "Together these used 20 vCPU-minutes."]}}